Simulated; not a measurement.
{"formula": "Ba2SnSbS5", "space_group": "Cmc2_1", "property": "electric field gradients and quadrupole couplings", "method": {"name": "r²SCAN+rVV10", "program": "dft", "known_error": "In our tests on 74 crystals, 83 quadrupole couplings of various elements lay typically 10% from the measured ones, and within 25% four times in five, though small ones can be far off."}, "notes": ["The gradients are for atoms at rest. Vzz is the tensor's principal value of largest size. A coupling is the size of eQVzz/h, for the isotope's tabulated quadrupole moment Q (Stone, IAEA, INDC(NDS)-0833, 2021). A site's number counts its element's sites in the structure's order.", "Spin–orbit coupling is left out, which can move the gradients at and beside Sn and Sb. In our tests it moved some heavy elements' by next to nothing, and Bi's in Bi₂Se₃ by over half."], "caution": "Some of these results are doubtful; see the notes after them.", "values": {"sites": {"Ba1": {"Vzz_1e21_V_per_m2": -6.61, "asymmetry": 0.92, "isotope": "137Ba", "quadrupole_coupling_size_MHz": 37.7, "highest_NQR_line_MHz": 21.4}, "Ba2": {"Vzz_1e21_V_per_m2": -6.8, "asymmetry": 0.61, "isotope": "137Ba", "quadrupole_coupling_size_MHz": 38.8, "highest_NQR_line_MHz": 20.6}, "Sn": {"Vzz_1e21_V_per_m2": -9.54, "asymmetry": 0.86}, "Sb": {"Vzz_1e21_V_per_m2": 17.4, "asymmetry": 0.98, "isotope": "121Sb", "quadrupole_coupling_size_MHz": 228, "highest_NQR_line_MHz": 60.5}, "S1": {"Vzz_1e21_V_per_m2": 15.6, "asymmetry": 0.24, "isotope": "33S", "quadrupole_coupling_size_MHz": 26.1, "highest_NQR_line_MHz": 13.2}, "S2": {"Vzz_1e21_V_per_m2": 10.7, "asymmetry": 0.79, "isotope": "33S", "quadrupole_coupling_size_MHz": 18.0, "highest_NQR_line_MHz": 9.87}, "S3": {"Vzz_1e21_V_per_m2": 6.48, "asymmetry": 0.61, "isotope": "33S", "quadrupole_coupling_size_MHz": 10.9, "highest_NQR_line_MHz": 5.76}, "S4": {"Vzz_1e21_V_per_m2": 11.7, "asymmetry": 0.04, "isotope": "33S", "quadrupole_coupling_size_MHz": 19.6, "highest_NQR_line_MHz": 9.79}, "S5": {"Vzz_1e21_V_per_m2": 11.0, "asymmetry": 0.14, "isotope": "33S", "quadrupole_coupling_size_MHz": 18.4, "highest_NQR_line_MHz": 9.24}}}, "structure": {"cell": {"a": 4.486, "b": 17.929, "c": 12.176}, "sites": [["Ba", "4a", 0, 0.1144, 0], ["Ba", "4a", 0, 0.1277, 0.3821], ["Sn", "4a", 0, 0.4434, 0.237], ["Sb", "4a", 0, 0.2185, 0.6651], ["S", "4a", 0, 0.0365, 0.6538], ["S", "4a", 0, 0.2869, 0.0314], ["S", "4a", 0, 0.3143, 0.3223], ["S", "4a", 0, 0.3535, 0.6884], ["S", "4a", 0, 0.4967, 0.9174]], "relaxed_in": "r²SCAN+rVV10", "starting_structure": "a calculated one from the Alexandria database"}, "ground_state": {"method": "r²SCAN+rVV10", "program": "dft", "energy_above_hull_meV_per_atom": 58, "magnetic_order": "none"}, "notes_on_the_results": {"notes": ["By Löwdin's projections, Sb's p orbital along the axis of Vzz holds 0.72 electrons, and the two across it 0.81 each on average. These counts move charge from anions to cations, so they compare only between sites with like neighbours, and to about 0.03 electron. In our tests an imbalance of under 0.2 electron followed the gradient poorly.", "At Ba1, Ba2, Sn, S1, S2, S3, S4 and S5, a coarser mesh of k-points may change the gradient by up to a quarter, or by 0.04 × 10²¹ V/m² where it is small.", "Where the asymmetry is near 1, Vzz's sign and axis say little."]}, "run_times": {"this_property": ["r²SCAN+rVV10 single point with electric field gradients, 2 runs (18 atoms): 27 s (180 k-points) and 42 s (432 k-points) on 16 vCPUs (AMD EPYC).", "r²SCAN+rVV10 single point (18 atoms, 180 k-points): 56 s on 16 vCPUs (AMD EPYC).", "Together these used 33 vCPU-minutes."]}}